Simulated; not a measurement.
{"material": "amorphous Si₀.₅Zn₀.₅O₀.₉₁N₀.₃₉ on Si", "family": "amorphous insulators on silicon, germanium and other cubic channels", "design": {"channel": "Si", "host": "Zn", "guest": "Si", "share": 0.5, "nitrogen": 0.3}, "what": "one periodic stack of amorphous Si₀.₅Zn₀.₅O₀.₉₁N₀.₃₉ and Si(001), with two interfaces", "formula": "Zn33N30O70Si121", "method": "A stack is periodic, with two abrupt interfaces on Si(001), and has no native oxide, interlayer, hydrogen or fixed charge. The insulator has just enough extra anions to take the electrons of the faces' cut bonds. The insulator was melted and quenched between the faces by the learned potential PET-MAD, with every mass set to 25 u, under restraints that keep the channel whole, its back bonds free of anions, the anions apart and the film unpolarised. Then r²SCAN relaxed it for up to about eight steps at one k-point, with the channel's inner planes held, and lined up the two sides by the potentials at their atoms. The insulator's edges are medians over 6 cells of the glass alone, which PET-MAD quenched and r²SCAN relaxed. They are from PBE0 with 1/ε∞ of exact exchange, in one snapshot of PET-MAD's zero-point and 300 K vibrations. The channel's edges are HSE06's at r²SCAN's lattice, with the valence edge raised as spin–orbit coupling raises r²SCAN's. The code is our DFT code, but for the channel's lattice and spin–orbit shift and the glass's ε∞, which are VASP's.", "check_against_measurements": {"summary": "This method failed its check, against internal photoemission from one group on 12 channels and photoemission from seven groups on silicon. Between channels, a change in the insulator's conduction edge over the channel's valence edge was 0.68 eV off (root mean square), where 0.5 was allowed and predicting no change gives 0.70. A change of insulator was 0.69 eV off for electrons, against 0.64, and 0.87 for holes, against 0.92. Without silica, both were about twice as far off as predicting no change. Against internal photoemission, the conduction edges of insulators other than silica lay 0.5 eV too low on silicon, on average, and 0.5 eV too high on germanium. Barriers for holes were 0.7 eV too high on average, and Al₂O₃'s and HfO₂'s on silicon 0.9 to 2.3 eV too high. Nine of the alloy channels weren't compared, SiGe among them. The channel's gap, which the barrier for electrons subtracts, is unchecked, as are the density, the permittivity and the bonds.", "properties": {}}, "caveats": ["The potential feels no long-range field, and it sets where the ions near the interface end up, and so the interface's dipole. Melting eight pairs again in r²SCAN moved their mean barriers by up to 0.7 eV, and the standard errors leave that out.", "A stack has a gap if r²SCAN gives it over 0.3 eV at its one k-point. The others are averaged in, and the mean is unsound if they are the majority.", "By our own rule, a cell is partly crystallised if its cations' strongest Bragg peak is over half a perfect crystal's. Glassy ones have 0.15 to 0.4 of it, and some lie between.", "The hybrid's gaps of these glasses can miss those of real films by about 2 eV either way. Silica's is 9.9 eV against a measured 8.9 (Afanas'ev and Stesmans, 2000)."], "against_photoemission": "This very pair wasn't compared. In the check's Si₀.₅₇Hf₀.₄₃O₁.₂₆N₀.₄₉ on Si, the insulator's conduction edge over the channel's valence edge is 0.38 eV above one group's measured value, and the barrier for holes is 0.60 eV above one group's measured value. Nitrogen moves the valence edge, and this design may miss by another amount.", "this_stack": {"electron_barrier_ev": 0.331, "hole_barrier_ev": 3.442, "r2scan_gap_at_one_k_point_ev": 0.36}, "mean_of_all_stacks": {"electron_barrier_ev": null, "hole_barrier_ev": null, "percent_with_a_gap": 40.0}, "partly_crystallised": false, "strongest_bragg_peak_of_the_cations": 0.161, "mean_atom_of_the_channel_faces": {"bonds_to_insulator_anions": 2.062, "bonds_to_insulator_cations": 0.312, "bonds_along_the_face": 0.0, "share_with_under_four_bonds": 0.0}, "largest_force_left_ev_angstrom": 0.095, "quench_ps": 15.0, "structure_from_learned_potential": {"lattice_angstrom": [[10.88, 0.0, 0.0], [0.0, 10.88, 0.0], [0.0, 0.0, 33.295]], "sites_fractional": [["Si", 0.0066, 0.9637, 0.4215], ["Si", 0.2708, 0.2797, 0.4136], ["Si", 0.9719, 0.4751, 0.4129], ["Si", 0.2889, 0.7501, 0.4028], ["Si", 0.4823, 0.9686, 0.4064], ["Si", 0.7922, 0.2398, 0.409], ["Si", 0.4829, 0.4847, 0.4074], ["Si", 0.7675, 0.7984, 0.4047], ["Si", 0.1249, 0.379, 0.3713], ["Si", 0.3679, 0.1223, 0.3717], ["Si", 0.1374, 0.8765, 0.3698], ["Si", 0.3834, 0.6128, 0.3605], ["Si", 0.6335, 0.3629, 0.3734], ["Si", 0.9017, 0.1101, 0.3671], ["Si", 0.6288, 0.8899, 0.3612], ["Si", 0.8745, 0.6313, 0.3727], ["Si", 0.0057, 0.2518, 0.3276], ["Si", 0.2489, 0.0043, 0.3271], ["Si", 0.0046, 0.75, 0.3295], ["Si", 0.2445, 0.4953, 0.3256], ["Si", 0.5, 0.2474, 0.3301], ["Si", 0.7608, 0.0114, 0.3247], ["Si", 0.5058, 0.7516, 0.3247], ["Si", 0.7491, 0.5006, 0.3302], ["Si", 0.125, 0.125, 0.2859], ["Si", 0.375, 0.375, 0.2859], ["Si", 0.125, 0.625, 0.2859], ["Si", 0.375, 0.875, 0.2859], ["Si", 0.625, 0.125, 0.2859], ["Si", 0.875, 0.375, 0.2859], ["Si", 0.625, 0.625, 0.2859], ["Si", 0.875, 0.875, 0.2859], ["Si", 0.0, 0.0, 0.2451], ["Si", 0.25, 0.25, 0.2451], ["Si", 0.0, 0.5, 0.2451], ["Si", 0.25, 0.75, 0.2451], ["Si", 0.5, 0.0, 0.2451], ["Si", 0.75, 0.25, 0.2451], ["Si", 0.5, 0.5, 0.2451], ["Si", 0.75, 0.75, 0.2451], ["Si", 0.125, 0.375, 0.2042], ["Si", 0.375, 0.125, 0.2042], ["Si", 0.125, 0.875, 0.2042], ["Si", 0.375, 0.625, 0.2042], ["Si", 0.625, 0.375, 0.2042], ["Si", 0.875, 0.125, 0.2042], ["Si", 0.625, 0.875, 0.2042], ["Si", 0.875, 0.625, 0.2042], ["Si", 0.0, 0.25, 0.1634], ["Si", 0.25, 0.0, 0.1634], ["Si", 0.0, 0.75, 0.1634], ["Si", 0.25, 0.5, 0.1634], ["Si", 0.5, 0.25, 0.1634], ["Si", 0.75, 0.0, 0.1634], ["Si", 0.5, 0.75, 0.1634], ["Si", 0.75, 0.5, 0.1634], ["Si", 0.125, 0.125, 0.1225], ["Si", 0.375, 0.375, 0.1225], ["Si", 0.125, 0.625, 0.1225], ["Si", 0.375, 0.875, 0.1225], ["Si", 0.625, 0.125, 0.1225], ["Si", 0.875, 0.375, 0.1225], ["Si", 0.625, 0.625, 0.1225], ["Si", 0.875, 0.875, 0.1225], ["Si", 0.9987, 0.0008, 0.0808], ["Si", 0.25, 0.2516, 0.082], ["Si", 0.9964, 0.5045, 0.0826], ["Si", 0.253, 0.7494, 0.0791], ["Si", 0.5003, 0.9968, 0.0788], ["Si", 0.7438, 0.2516, 0.081], ["Si", 0.4975, 0.5012, 0.0822], ["Si", 0.7448, 0.7514, 0.0805], ["Si", 0.1316, 0.3908, 0.0437], ["Si", 0.3665, 0.1196, 0.04], ["Si", 0.1169, 0.8658, 0.0386], ["Si", 0.3876, 0.6281, 0.0376], ["Si", 0.6, 0.3607, 0.0413], ["Si", 0.8739, 0.1344, 0.0402], ["Si", 0.6222, 0.8704, 0.0349], ["Si", 0.8603, 0.6136, 0.0412], ["Si", 0.014, 0.2639, 0.003], ["Si", 0.2083, 0.0286, 0.0019], ["Si", 0.9744, 0.7449, 0.0], ["Si", 0.2801, 0.4845, 0.999], ["Si", 0.4664, 0.2481, 0.994], ["Si", 0.7807, 0.9779, 0.0014], ["Si", 0.5277, 0.7204, 0.9893], ["Si", 0.7107, 0.4956, 0.0025], ["O", 0.5103, 0.7666, 0.4975], ["O", 0.3903, 0.2631, 0.6865], ["N", 0.7391, 0.085, 0.633], ["O", 0.8748, 0.3623, 0.4187], ["Si", 0.1514, 0.0495, 0.9159], ["Si", 0.1422, 0.7624, 0.4739], ["O", 0.5038, 0.59, 0.4455], ["Zn", 0.9716, 0.2342, 0.9114], ["Si", 0.6292, 0.6632, 0.6084], ["O", 0.2591, 0.0536, 0.5037], ["O", 0.2399, 0.6494, 0.5566], ["N", 0.0086, 0.3423, 0.9579], ["N", 0.54, 0.1805, 0.9548], ["O", 0.5081, 0.424, 0.7348], ["Zn", 0.9177, 0.4976, 0.9442], ["Si", 0.0257, 0.032, 0.5599], ["Zn", 0.7446, 0.4766, 0.6746], ["O", 0.6756, 0.7575, 0.4423], ["N", 0.3411, 0.4389, 0.8688], ["O", 0.8434, 0.2543, 0.588], ["Zn", 0.8649, 0.908, 0.8153], ["Si", 0.1354, 0.4475, 0.6328], ["Si", 0.9407, 0.5042, 0.7444], ["Zn", 0.8139, 0.8306, 0.5537], ["Si", 0.4703, 0.5292, 0.8611], ["Si", 0.2396, 0.5044, 0.5516], ["Si", 0.5288, 0.74, 0.4502], ["Si", 0.3822, 0.5512, 0.6239], ["Si", 0.4937, 0.3705, 0.6891], ["N", 0.5289, 0.0584, 0.787], ["Zn", 0.9876, 0.6948, 0.8413], ["Si", 0.7451, 0.1918, 0.8472], ["O", 0.8627, 0.8709, 0.6788], ["Zn", 0.7103, 0.9117, 0.6485], ["N", 0.4253, 0.8226, 0.4215], ["Si", 0.8812, 0.1569, 0.6241], ["O", 0.7387, 0.1133, 0.7143], ["Si", 0.3281, 0.9832, 0.8551], ["N", 0.303, 0.0335, 0.7073], ["O", 0.1225, 0.9423, 0.7529], ["O", 0.7711, 0.0285, 0.9526], ["N", 0.9963, 0.3626, 0.7331], ["N", 0.3335, 0.4553, 0.5142], ["Zn", 0.8334, 0.7545, 0.7234], ["N", 0.2319, 0.2542, 0.4648], ["O", 0.8711, 0.5401, 0.5312], ["Zn", 0.2136, 0.513, 0.8363], ["N", 0.442, 0.931, 0.8849], ["Zn", 0.0031, 0.3155, 0.5609], ["Si", 0.2077, 0.6175, 0.7541], ["O", 0.1052, 0.611, 0.8684], ["Si", 0.6633, 0.1594, 0.6745], ["Zn", 0.4925, 0.0554, 0.9212], ["O", 0.4298, 0.2934, 0.7951], ["N", 0.9951, 0.0557, 0.6106], ["Si", 0.437, 0.4367, 0.7791], ["O", 0.1385, 0.8271, 0.6536], ["Zn", 0.1654, 0.3433, 0.768], ["N", 0.5601, 0.4889, 0.901], ["Zn", 0.6922, 0.2558, 0.9393], ["Zn", 0.6943, 0.569, 0.5364], ["O", 0.0055, 0.0204, 0.926], ["O", 0.2491, 0.6817, 0.7122], ["Zn", 0.1405, 0.6236, 0.9223], ["Si", 0.1624, 0.8655, 0.7935], ["N", 0.7487, 0.4181, 0.9582], ["O", 0.3628, 0.1307, 0.8462], ["Zn", 0.9708, 0.8672, 0.634], ["Si", 0.2779, 0.9301, 0.5314], ["O", 0.2563, 0.5521, 0.9557], ["O", 0.9075, 0.2444, 0.6634], ["O", 0.4689, 0.7743, 0.9471], ["Si", 0.4903, 0.7874, 0.8976], ["O", 0.5946, 0.197, 0.8507], ["N", 0.8026, 0.5982, 0.9062], ["O", 0.7809, 0.1639, 0.4516], ["O", 0.8646, 0.8504, 0.8999], ["O", 0.4403, 0.4827, 0.6627], ["N", 0.046, 0.1664, 0.5281], ["O", 0.1147, 0.5789, 0.6565], ["O", 0.6238, 0.7679, 0.6424], ["Zn", 0.314, 0.57, 0.4717], ["Si", 0.3837, 0.1183, 0.6743], ["O", 0.0132, 0.4367, 0.6049], ["Zn", 0.1872, 0.9816, 0.624], ["Zn", 0.4109, 0.023, 0.7513], ["O", 0.4803, 0.2622, 0.4993], ["O", 0.049, 0.6894, 0.506], ["Si", 0.2041, 0.6982, 0.6663], ["O", 0.6526, 0.9533, 0.5313], ["Si", 0.485, 0.1717, 0.8175], ["Zn", 0.1956, 0.2981, 0.9502], ["N", 0.3525, 0.3529, 0.9769], ["O", 0.7029, 0.1889, 0.5228], ["O", 0.0549, 0.865, 0.4562], ["O", 0.8176, 0.7395, 0.8365], ["Zn", 0.6931, 0.0852, 0.5734], ["O", 0.1328, 0.3304, 0.6642], ["Zn", 0.6991, 0.3734, 0.6036], ["O", 0.8442, 0.5749, 0.7124], ["N", 0.7366, 0.5476, 0.6189], ["Zn", 0.6498, 0.0688, 0.4813], ["O", 0.058, 0.5967, 0.75], ["N", 0.6299, 0.6087, 0.9755], ["O", 0.0387, 0.8562, 0.8198], ["O", 0.1153, 0.1481, 0.9949], ["O", 0.6287, 0.4095, 0.5468], ["Si", 0.0236, 0.2733, 0.6934], ["N", 0.1537, 0.1996, 0.9036], ["O", 0.1106, 0.358, 0.8255], ["N", 0.2839, 0.4908, 0.7726], ["N", 0.2665, 0.4564, 0.6021], ["O", 0.8045, 0.2075, 0.8923], ["Si", 0.9983, 0.5477, 0.5066], ["N", 0.6568, 0.7335, 0.5609], ["O", 0.4995, 0.5911, 0.5972], ["O", 0.8687, 0.5075, 0.7877], ["O", 0.2023, 0.1737, 0.7666], ["O", 0.5385, 0.2045, 0.5762], ["O", 0.0524, 0.0877, 0.451], ["Zn", 0.8933, 0.0129, 0.7157], ["Si", 0.3591, 0.337, 0.4825], ["Zn", 0.6903, 0.0369, 0.7692], ["O", 0.0161, 0.6591, 0.962], ["O", 0.8181, 0.9002, 0.7573], ["N", 0.1548, 0.9377, 0.5646], ["Si", 0.6774, 0.5343, 0.9293], ["Zn", 0.6995, 0.4787, 0.8074], ["O", 0.0536, 0.1232, 0.7061], ["Si", 0.8859, 0.9383, 0.9376], ["Si", 0.5826, 0.274, 0.5347], ["Zn", 0.884, 0.1469, 0.498], ["Zn", 0.9011, 0.578, 0.5982], ["N", 0.2134, 0.6712, 0.4403], ["N", 0.4187, 0.9174, 0.554], ["Zn", 0.2481, 0.283, 0.862], ["O", 0.2145, 0.727, 0.7871], ["N", 0.5294, 0.5152, 0.8124], ["O", 0.8624, 0.9045, 0.4213], ["O", 0.7923, 0.0713, 0.8224], ["O", 0.781, 0.3153, 0.8218], ["O", 0.324, 0.681, 0.6385], ["Zn", 0.111, 0.7571, 0.5663], ["O", 0.2378, 0.0014, 0.9538], ["N", 0.3813, 0.3872, 0.4323], ["Zn", 0.9456, 0.3608, 0.8171], ["O", 0.9998, 0.5042, 0.4606], ["O", 0.4287, 0.6781, 0.8707], ["Zn", 0.4325, 0.0663, 0.5843], ["O", 0.326, 0.0904, 0.6296], ["O", 0.2884, 0.9298, 0.8109], ["O", 0.5317, 0.0812, 0.6728], ["O", 0.5303, 0.0326, 0.4461], ["Zn", 0.4039, 0.4332, 0.926], ["Si", 0.7773, 0.7347, 0.8843], ["Si", 0.5495, 0.8428, 0.5374], ["N", 0.6364, 0.319, 0.6696], ["N", 0.8879, 0.8681, 0.9834], ["Si", 0.1479, 0.1391, 0.4864], ["O", 0.9019, 0.9768, 0.5373], ["O", 0.2527, 0.8198, 0.5003], ["O", 0.1969, 0.9688, 0.8782], ["Si", 0.1746, 0.0722, 0.734], ["O", 0.638, 0.7818, 0.8906], ["O", 0.9447, 0.7509, 0.5894], ["O", 0.0968, 0.4623, 0.5328]]}, "structure_after_r2scan": {"lattice_angstrom": [[10.88, 0.0, 0.0], [0.0, 10.88, 0.0], [0.0, 0.0, 33.295]], "sites_fractional": [["Si", 0.0032, 0.9662, 0.4191], ["Si", 0.2688, 0.2804, 0.4135], ["Si", 0.9698, 0.4756, 0.4123], ["Si", 0.2873, 0.7486, 0.4022], ["Si", 0.4806, 0.9687, 0.4073], ["Si", 0.7879, 0.2445, 0.4076], ["Si", 0.4818, 0.4854, 0.4075], ["Si", 0.7656, 0.7967, 0.4049], ["Si", 0.1237, 0.3797, 0.3715], ["Si", 0.3664, 0.1223, 0.3724], ["Si", 0.1377, 0.8756, 0.3701], ["Si", 0.3824, 0.6116, 0.3603], ["Si", 0.6314, 0.3646, 0.3735], ["Si", 0.8996, 0.1108, 0.3681], ["Si", 0.6275, 0.89, 0.3619], ["Si", 0.8733, 0.6312, 0.3727], ["Si", 0.0048, 0.251, 0.3275], ["Si", 0.2485, 0.0038, 0.3271], ["Si", 0.0041, 0.7503, 0.3293], ["Si", 0.2441, 0.4944, 0.3252], ["Si", 0.4986, 0.2473, 0.33], ["Si", 0.7602, 0.0099, 0.3249], ["Si", 0.5053, 0.7516, 0.3248], ["Si", 0.7489, 0.5003, 0.3299], ["Si", 0.125, 0.125, 0.2859], ["Si", 0.375, 0.375, 0.2859], ["Si", 0.125, 0.625, 0.2859], ["Si", 0.375, 0.875, 0.2859], ["Si", 0.625, 0.125, 0.2859], ["Si", 0.875, 0.375, 0.2859], ["Si", 0.625, 0.625, 0.2859], ["Si", 0.875, 0.875, 0.2859], ["Si", 0.0, 0.0, 0.2451], ["Si", 0.25, 0.25, 0.2451], ["Si", 0.0, 0.5, 0.2451], ["Si", 0.25, 0.75, 0.2451], ["Si", 0.5, 0.0, 0.2451], ["Si", 0.75, 0.25, 0.2451], ["Si", 0.5, 0.5, 0.2451], ["Si", 0.75, 0.75, 0.2451], ["Si", 0.125, 0.375, 0.2042], ["Si", 0.375, 0.125, 0.2042], ["Si", 0.125, 0.875, 0.2042], ["Si", 0.375, 0.625, 0.2042], ["Si", 0.625, 0.375, 0.2042], ["Si", 0.875, 0.125, 0.2042], ["Si", 0.625, 0.875, 0.2042], ["Si", 0.875, 0.625, 0.2042], ["Si", 0.0, 0.25, 0.1634], ["Si", 0.25, 0.0, 0.1634], ["Si", 0.0, 0.75, 0.1634], ["Si", 0.25, 0.5, 0.1634], ["Si", 0.5, 0.25, 0.1634], ["Si", 0.75, 0.0, 0.1634], ["Si", 0.5, 0.75, 0.1634], ["Si", 0.75, 0.5, 0.1634], ["Si", 0.125, 0.125, 0.1225], ["Si", 0.375, 0.375, 0.1225], ["Si", 0.125, 0.625, 0.1225], ["Si", 0.375, 0.875, 0.1225], ["Si", 0.625, 0.125, 0.1225], ["Si", 0.875, 0.375, 0.1225], ["Si", 0.625, 0.625, 0.1225], ["Si", 0.875, 0.875, 0.1225], ["Si", 0.999, 0.001, 0.0809], ["Si", 0.2505, 0.2516, 0.0823], ["Si", 0.9969, 0.5047, 0.0828], ["Si", 0.2532, 0.7499, 0.0795], ["Si", 0.5004, 0.9964, 0.0794], ["Si", 0.7439, 0.252, 0.0815], ["Si", 0.4971, 0.5016, 0.0821], ["Si", 0.7449, 0.7511, 0.0805], ["Si", 0.1325, 0.3907, 0.044], ["Si", 0.3678, 0.1196, 0.0405], ["Si", 0.1182, 0.8666, 0.0387], ["Si", 0.3865, 0.6296, 0.0375], ["Si", 0.6013, 0.3609, 0.0415], ["Si", 0.8737, 0.1354, 0.0407], ["Si", 0.6217, 0.8715, 0.0347], ["Si", 0.8608, 0.6133, 0.0412], ["Si", 0.015, 0.2632, 0.0042], ["Si", 0.209, 0.0308, 0.0022], ["Si", 0.9745, 0.7473, 0.0009], ["Si", 0.2801, 0.4837, 0.9995], ["Si", 0.4671, 0.2489, 0.9949], ["Si", 0.7808, 0.98, 0.0023], ["Si", 0.5281, 0.7209, 0.9898], ["Si", 0.7112, 0.4966, 0.003], ["O", 0.508, 0.7662, 0.4972], ["O", 0.3883, 0.2657, 0.6856], ["N", 0.7374, 0.0877, 0.6329], ["O", 0.8739, 0.3626, 0.4201], ["Si", 0.1525, 0.054, 0.9165], ["Si", 0.1379, 0.7658, 0.4731], ["O", 0.503, 0.589, 0.4458], ["Zn", 0.9711, 0.2365, 0.9126], ["Si", 0.6256, 0.6655, 0.608], ["O", 0.2549, 0.0554, 0.5047], ["O", 0.2335, 0.6512, 0.5575], ["N", 0.0079, 0.3428, 0.9592], ["N", 0.539, 0.1833, 0.9546], ["O", 0.5066, 0.4254, 0.7343], ["Zn", 0.9184, 0.4984, 0.9463], ["Si", 0.022, 0.035, 0.5602], ["Zn", 0.7435, 0.4826, 0.6748], ["O", 0.6751, 0.7568, 0.4432], ["N", 0.3434, 0.4404, 0.869], ["O", 0.8406, 0.2575, 0.5886], ["Zn", 0.865, 0.9133, 0.8165], ["Si", 0.1321, 0.4495, 0.6327], ["Si", 0.9397, 0.5075, 0.745], ["Zn", 0.809, 0.83, 0.5531], ["Si", 0.471, 0.5322, 0.8612], ["Si", 0.2355, 0.5068, 0.5514], ["Si", 0.5274, 0.7398, 0.4498], ["Si", 0.3787, 0.553, 0.6236], ["Si", 0.4916, 0.3729, 0.6886], ["N", 0.5279, 0.0636, 0.7861], ["Zn", 0.9879, 0.7019, 0.843], ["Si", 0.7461, 0.1952, 0.8476], ["O", 0.8599, 0.8745, 0.6789], ["Zn", 0.7069, 0.915, 0.6488], ["N", 0.4237, 0.821, 0.4209], ["Si", 0.8792, 0.1602, 0.6243], ["O", 0.7369, 0.1156, 0.714], ["Si", 0.3284, 0.9869, 0.8553], ["N", 0.3002, 0.0376, 0.707], ["O", 0.1212, 0.9459, 0.753], ["O", 0.7723, 0.0325, 0.9536], ["N", 0.9944, 0.3664, 0.7331], ["N", 0.3295, 0.4567, 0.5144], ["Zn", 0.8354, 0.7586, 0.7237], ["N", 0.23, 0.2546, 0.465], ["O", 0.8675, 0.5423, 0.531], ["Zn", 0.2142, 0.5173, 0.838], ["N", 0.4418, 0.9328, 0.8848], ["Zn", 0.9977, 0.3183, 0.5604], ["Si", 0.2073, 0.6212, 0.7544], ["O", 0.108, 0.6193, 0.8689], ["Si", 0.6615, 0.1617, 0.6743], ["Zn", 0.4891, 0.0564, 0.9223], ["O", 0.4298, 0.2975, 0.7952], ["N", 0.9938, 0.0587, 0.6114], ["Si", 0.4371, 0.4405, 0.779], ["O", 0.1355, 0.8289, 0.6537], ["Zn", 0.1661, 0.3472, 0.7687], ["N", 0.5621, 0.4914, 0.9007], ["Zn", 0.6932, 0.2562, 0.9406], ["Zn", 0.6889, 0.5695, 0.5348], ["O", 0.0071, 0.0226, 0.9266], ["O", 0.2467, 0.6861, 0.7123], ["Zn", 0.1399, 0.6289, 0.9234], ["Si", 0.1619, 0.8702, 0.7937], ["N", 0.7487, 0.4191, 0.9583], ["O", 0.3643, 0.1338, 0.8461], ["Zn", 0.9678, 0.8694, 0.6337], ["Si", 0.2745, 0.9305, 0.5314], ["O", 0.2501, 0.5451, 0.9555], ["O", 0.904, 0.2478, 0.6637], ["O", 0.4684, 0.7739, 0.9473], ["Si", 0.4899, 0.7892, 0.8981], ["O", 0.5956, 0.2006, 0.8501], ["N", 0.804, 0.6014, 0.9066], ["O", 0.7735, 0.1683, 0.4506], ["O", 0.8637, 0.8544, 0.901], ["O", 0.4385, 0.4857, 0.6624], ["N", 0.0422, 0.1682, 0.5281], ["O", 0.113, 0.5801, 0.6571], ["O", 0.6194, 0.7726, 0.6413], ["Zn", 0.3082, 0.5668, 0.4697], ["Si", 0.3819, 0.1206, 0.6737], ["O", 0.0091, 0.4389, 0.6053], ["Zn", 0.1861, 0.9821, 0.6236], ["Zn", 0.4058, 0.0284, 0.7518], ["O", 0.4768, 0.2635, 0.5002], ["O", 0.0444, 0.6929, 0.5058], ["Si", 0.2015, 0.7002, 0.6663], ["O", 0.6486, 0.955, 0.5319], ["Si", 0.4849, 0.1756, 0.8175], ["Zn", 0.1933, 0.3078, 0.9504], ["N", 0.3545, 0.3539, 0.9779], ["O", 0.7007, 0.1915, 0.5226], ["O", 0.0545, 0.8724, 0.4564], ["O", 0.8185, 0.7456, 0.8374], ["Zn", 0.6979, 0.0867, 0.5721], ["O", 0.1296, 0.3324, 0.664], ["Zn", 0.6904, 0.3745, 0.6048], ["O", 0.8428, 0.5798, 0.7132], ["N", 0.7315, 0.5495, 0.6196], ["Zn", 0.6449, 0.0767, 0.4803], ["O", 0.0575, 0.5996, 0.7504], ["N", 0.6302, 0.609, 0.9759], ["O", 0.0385, 0.8617, 0.82], ["O", 0.1149, 0.1483, 0.9949], ["O", 0.626, 0.4103, 0.5478], ["Si", 0.0204, 0.2768, 0.6935], ["N", 0.1538, 0.2043, 0.9042], ["O", 0.1106, 0.3651, 0.8256], ["N", 0.2843, 0.4948, 0.7722], ["N", 0.263, 0.4583, 0.6022], ["O", 0.8051, 0.2071, 0.8924], ["Si", 0.9948, 0.5507, 0.5059], ["N", 0.6538, 0.733, 0.5602], ["O", 0.4954, 0.5938, 0.5969], ["O", 0.8683, 0.5115, 0.7883], ["O", 0.2, 0.1773, 0.7663], ["O", 0.5376, 0.2055, 0.5769], ["O", 0.0453, 0.0923, 0.4519], ["Zn", 0.8905, 0.0161, 0.7159], ["Si", 0.3561, 0.3382, 0.4827], ["Zn", 0.6894, 0.0376, 0.7696], ["O", 0.0157, 0.6641, 0.9622], ["O", 0.8186, 0.9034, 0.7576], ["N", 0.1509, 0.9394, 0.565], ["Si", 0.6788, 0.5362, 0.9296], ["Zn", 0.6998, 0.4803, 0.8088], ["O", 0.0499, 0.1268, 0.7065], ["Si", 0.8871, 0.9417, 0.9388], ["Si", 0.5805, 0.2748, 0.535], ["Zn", 0.8893, 0.15, 0.493], ["Zn", 0.8951, 0.5783, 0.5972], ["N", 0.2085, 0.673, 0.4401], ["N", 0.4149, 0.9167, 0.5543], ["Zn", 0.2491, 0.2869, 0.8634], ["O", 0.2133, 0.7317, 0.7869], ["N", 0.5295, 0.5191, 0.8121], ["O", 0.8607, 0.9014, 0.422], ["O", 0.7931, 0.0765, 0.8215], ["O", 0.7826, 0.3205, 0.8231], ["O", 0.3218, 0.6826, 0.6389], ["Zn", 0.1042, 0.7599, 0.5651], ["O", 0.2397, 0.0047, 0.9539], ["N", 0.3785, 0.3894, 0.4328], ["Zn", 0.9456, 0.369, 0.8195], ["O", 0.9978, 0.5066, 0.4603], ["O", 0.4291, 0.6803, 0.8707], ["Zn", 0.4317, 0.068, 0.583], ["O", 0.3249, 0.092, 0.629], ["O", 0.2878, 0.9352, 0.8107], ["O", 0.5297, 0.0835, 0.6731], ["O", 0.5206, 0.0269, 0.4493], ["Zn", 0.4102, 0.4298, 0.9267], ["Si", 0.7772, 0.7385, 0.8853], ["Si", 0.5461, 0.8437, 0.5369], ["N", 0.6339, 0.3217, 0.6691], ["N", 0.8882, 0.871, 0.9844], ["Si", 0.1454, 0.1409, 0.4863], ["O", 0.8962, 0.9784, 0.5397], ["O", 0.2476, 0.8202, 0.5008], ["O", 0.197, 0.9743, 0.8782], ["Si", 0.172, 0.0757, 0.7337], ["O", 0.6378, 0.7848, 0.8912], ["O", 0.9395, 0.7521, 0.5895], ["O", 0.0919, 0.4655, 0.533]]}, "definitions": "The barrier for holes is the channel's valence edge less the insulator's, and that for electrons is the insulator's conduction edge less the channel's. By our own rule, the glass's valence edge passes over one filled level for every 20 anions, which in oxides usually puts it 0.2 to 0.7 eV under the highest, and with nitrogen can put it further. Its conduction edge passes over up to as many empty levels that are spread over fewer than ten atoms.", "notes_on_the_results": {"why_null": "Most of this design's stacks have no gap, so charge can cross their interfaces and pin the line-up. The mean barriers are left null, as are those of each stack with no gap."}, "run_times": ["r²SCAN and HSE06 on the channel's crystal in our DFT code (8 atoms): 26 s on 16 vCPUs (Intel Xeon).", "melt, quench and vibrations of the glass with PET-MAD, 6 runs (129 atoms): 1,399 to 3,951 s each on 4 vCPUs (AMD EPYC, Intel Xeon).", "r²SCAN relaxation of the glass in our DFT code, 6 runs (129 atoms): 136 to 1,018 s each on 16 vCPUs (Intel Xeon).", "levels of the glass in our DFT code, once with HSE06 and twice with dielectric-dependent PBE0, 6 runs (129 atoms): 317 to 816 s each on 16 vCPUs (AMD EPYC, Intel Xeon).", "melt and quench of the insulator on the channel with PET-MAD, 10 runs (254 atoms): 746 to 2,133 s each on 16 vCPUs (AMD EPYC, Intel Xeon).", "r²SCAN relaxation of the stack in our DFT code, 10 runs (254 atoms): 187 to 436 s each on 16 vCPUs (AMD EPYC, Intel Xeon)."]}